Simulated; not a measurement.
{"formula": "CaCr2P2", "space_group": "I4/mmm", "property": "orbital make-up of the electronic states", "method": {"name": "r²SCAN, with Löwdin's projections of the states", "program": "our DFT code", "known_error": "In our tests on 61 crystals, our DFT code and VASP agreed within 0.05 eV on a centre and 1 point on a share nine times in ten, but another choice of orbitals often changes a share by 10 to 60% of itself, and typically moves a centre by 0.1 eV, or by 0.3 for an early metal's d and 0.7 for a metal's p."}, "notes": ["Our DFT code projects the states on free atoms' orbitals, made orthogonal by Löwdin's method, and our own script averages over energy, so counts and shares are approximate.", "A shell's centre is the mean energy of the middle 80% of its filled states, over all its element's atoms, and its marks are the means around their 10% and 90% points. Its count includes its share of the bonds, so a formally empty shell has one too.", "Energies are from the Fermi level, and states are counted down to −17 eV. A shell may have gaps between its marks, so its centre is a mean and needn't be a level. Weight in a distant band can pull a mark far out, and the centre too.", "Densities of states are of both spins, and are converged to about 5%, except beside narrow peaks and in dips. Those at the Fermi level are averaged over about 0.1 eV, so beside a steep edge they take in its tail.", "The rest of the states lies in shells that aren't named, such as most elements' outer s, or in no orbital, as between the atoms. Most metals' empty p shells aren't projected on, so their neighbours' counts and shares take in part of that weight.", "The empty d shell of Ca is projected on for the shares, and not for the counts.", "The d shell of Ca is wide enough to take in part of the neighbours' states, so its weight at the Fermi level can be too high.", "The remaining notes are on the crystal's structure and ground state.", "r²SCAN can give a metal moments that are too large, or that the real one lacks, and can choose the wrong order.", "r²SCAN's large moments on Cr made several metals' volumes over 5% too large in our tests."], "values": {"filled_shells": {"Cr 3d": {"electrons_per_atom": 5.2, "centre_eV": -2.22, "lower_mark_eV": -4.9, "upper_mark_eV": -0.5}, "P 3p": {"electrons_per_atom": 4.1, "centre_eV": -3.84, "lower_mark_eV": -5.4, "upper_mark_eV": -1.4}}, "states_at_the_fermi_level_per_eV_per_atom": 0.43, "mean_states_per_eV_per_atom_in_ranges_from_the_fermi_level": {"−1.5 to 0 eV": 0.64, "−0.3 to 0 eV": 0.48, "0 to 0.3 eV": 0.4, "0 to 1.5 eV": 0.56}, "shares_at_the_fermi_level_percent": {"Cr 3d": 67, "P 3p": 21, "Ca 3d": 5, "the rest": 7}, "states_at_the_fermi_level_per_eV_per_atom_of_its_element": {"Ca 3d": 0.12, "Cr 3d": 0.72, "P 3p": 0.22}}, "structure": {"cell": {"a": 3.897, "c": 11.399}, "sites": [["Ca", "2a", 0, 0, 0], ["Cr", "4d", 0, 0.5, 0.25], ["P", "4e", 0, 0, 0.3692]], "relaxed_in": "r²SCAN", "starting_structure": "a calculated one, made by putting other elements into a structure from the Materials Project or the Crystallography Open Database and relaxing it with the learned potential PET-OMat"}, "ground_state": {"method": "r²SCAN", "program": "our DFT code", "energy_above_hull_meV_per_atom": 0, "magnetic_order": "antiferromagnetic"}, "notes_on_the_results": {"notes": ["Within 1.5 eV of the Fermi level the density of states, per eV and atom and averaged over about 0.1 eV, is highest (1.25) at +1.20 eV. It stays above half of that from +1.02 to +1.48 eV. Within 1.5 eV of the Fermi level it is lowest (0.32) at +0.85 eV."]}, "run_times": {"this_property": ["Our DFT code, r²SCAN single point with density of states, 2 runs (10 atoms, 243 k-points, 1,734-point k-mesh for the density of states, spin-polarised): 15 to 34 s each on 16 vCPUs (AMD EPYC).", "Of these, the runs added for the analysis of the shells (methods run: r²SCAN) used 9.1 vCPU-minutes.", "Of these, the runs added for the analysis of the Fermi level (methods run: r²SCAN) used 4.0 vCPU-minutes.", "A calculation may also rest on runs that weren't added for it."]}}